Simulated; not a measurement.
{"formula": "TiSb2", "space_group": "C2/m", "property": "optical response and colour of a metal", "method": {"name": "r²SCAN", "program": "dft", "known_error": "In our tests on 21 metals, its reflectance near 633 nm missed the measured one by 4 percentage points in the median, but by 19 to 28 in copper, TiN and AuAl₂, and in an earlier test by 38 in VN."}, "notes": ["The spectrum is that of independent particles, without local fields or spin–orbit coupling. The free electrons' damping isn't calculated, but taken as 0.1 eV. The transitions between bands are smeared by 0.1 eV, and their lifetimes, which would smooth peaks and dips, are left out.", "A reflectance is a flat surface's at normal incidence, and the colour is that of its mirror reflection in daylight. They and ε are means over polarisations. The film is free-standing and has that mean ε, and the sunlight is AM1.5G. The sphere is far smaller than the wavelength, and a value for a range is a mean over photon energy.", "The lowest plasmon is taken as the first energy at which ε₁ rises through zero with an ε₂ under 2, or under 5 if that zero is sharp. The strongest peak of energy loss can lie far higher. Over 8 eV ε₁ often grazes zero, so the plasmon can be many eV wide, and another zero could have counted. Its energy hasn't been tested against measurement."], "structure": {"cell": {"a": 10.118, "b": 3.69, "c": 8.374, "beta": 118.66}, "sites": [["Ti", "4i", 0.1465, 0, 0.1845], ["Sb", "4i", 0.1583, 0, 0.5457], ["Sb", "4i", 0.4006, 0, 0.1076]], "relaxed_in": "r²SCAN", "starting_structure": "a calculated one from the Alexandria database"}, "values": {"unscreened_plasma_energy_of_free_electrons_eV": 3.4, "least_unscreened_plasma_energy_over_polarisations_eV": 2.68, "polarisation_of_plasmon_and_onset": "in the direction in which the crystal conducts best", "lowest_plasmon_eV": 16.63, "interband_onset_eV": null, "reflectance_percent": {"450 nm": 50, "550 nm": 51, "633 nm": 50, "650 nm": 50}, "permittivity_at_633_nm": {"ε1": 9.8, "ε2": 21}, "interband_ε2": {"0.5 eV": 49, "0.75 eV": 31, "1 eV": 25, "1.25 eV": 18, "1.5 eV": 19, "2 eV": 21, "3 eV": 22, "5 eV": 10}, "colour_CIELAB": {"L*": 76, "a*": 0, "b*": 0, "C*": 0}, "sunlight_absorbed_by_an_opaque_piece_percent": 47, "daylight_through_a_10_nm_film_percent": 20, "width_of_hyperbolic_range_eV": 0.0, "absorption_of_a_small_sphere_in_water_um2_per_um3": {"400 to 700 nm": 9.7, "700 to 1350 nm": 5.0}, "mean_interband_ε2_from_800_to_2500_nm": 26}, "ground_state": {"method": "r²SCAN", "program": "dft", "energy_above_hull_meV_per_atom": 64, "magnetic_order": "none"}, "notes_on_the_results": {"notes": ["The free electrons' plasma energy is 3.40 eV (4.1 at 3° from a, 3.3 along b and 2.7 nearly perpendicular to the ab plane). The plasmon is given for light polarised in the direction in which the crystal conducts best. That polarisation's ε₁ first rises through zero at 1.29 eV, but with an ε₂ of 21 that is too damped to count as a plasmon. The lowest zero that is sharp, or has little loss, is the plasmon at 16.63 eV.", "Up to 8 eV, the mean ε₂ of the transitions between bands has a local peak of 22 at 3.1 eV. For light polarised in the direction in which the crystal conducts best, the ε₂ of the transitions between bands is already over 1 at 0.3 eV, the lowest energy that is looked at, so no onset is given. A clear window, in which it stays under 1 just above the plasmon, is looked for only where the plasmon lies under 5 eV.", "At 633 nm, depending on the polarisation, the reflectance runs from 47 to 55%, a contrast of 8 points.", "The absorption of a small sphere of it in water has no strong, clear peak between 0.5 and 5 eV, but rises to 50 μm² per μm³ by 5 eV. The sphere's plasmon needs ε₁ near −3.5 and a small ε₂.", "From 0.59 eV to 1.29 eV, ε₁ is negative for one polarisation and positive for another, and that is the widest of several such stretches. But to count as hyperbolic it has to be larger in size than ε₂ in both, and no such range is 0.05 eV wide. Within that stretch it comes nearest at 0.82 eV, where ε is −10 + 25i along b and 9.2 + 23i perpendicular to the ab plane.", "The remaining notes are on the crystal's structure and ground state.", "The crystal lies 64 meV per atom above another structure of this formula, a measured one (COD 8100156) in space group I4/mcm."]}, "run_times": {"this_property": ["r²SCAN single point with independent-particle optics (6 atoms, 480 k-points, 240-point k-mesh for the optics, 92 bands, k·p interpolation between the k-points): 2.5 min on 4 vCPUs (Intel Xeon)."]}}